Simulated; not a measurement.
{"formula": "RbK2BiCl6", "space_group": "R3", "property": "effective masses", "method": {"name": "r²SCAN+rVV10 without spin–orbit coupling or phonons, as the bare bands' conductivity masses, averaged over each edge's carriers at 300 K", "program": "The DFT code and BoltzTraP2 26.3.1"}, "notes": ["A carrier's mass is the harmonic mean over directions.", "The distance to the next band is the least at one k-point, among the states within 0.1 eV of the edge.", "A density-of-states mass gives the effective density of states at 300 K, and can lie under the conductivity mass where a band isn't parabolic.", "Spin–orbit coupling on its heavy atoms can change the masses markedly.", "Coordinates of k are in the reciprocal axes of the conventional cell.", "The remaining notes are on the crystal's structure and ground state.", "Without spin–orbit coupling, the gap in r²SCAN+rVV10 of a compound of Pb, Bi or Po can be far wider than the real one, as it is in PbTe and Bi₂Te₃.", "With spin–orbit coupling a gap in r²SCAN+rVV10 is usually too narrow, so it needn't be nearer the real one than the gap without."], "caution": "Some of these results are doubtful; see the notes after them.", "structure": {"cell": {"a": 7.753, "c": 19.614}, "sites": [["Rb", "3a", 0, 0, 0], ["K", "3a", 0, 0, 0.2089], ["K", "3a", 0, 0, 0.7227], ["Bi", "3a", 0, 0, 0.5128], ["Cl", "9b", -0.0026, 0.7286, 0.5998], ["Cl", "9b", 0.0486, 0.3436, 0.1085]], "relaxed_in": "r²SCAN+rVV10", "starting_structure": "a calculated one from the Alexandria database"}, "values": {"electron_mass_mₑ": 3.4, "electron_masses_by_direction_mₑ": {"in the ab plane": 3.3, "along c": 3.7}, "electron_density_of_states_mass_mₑ": 3.5, "effective_density_of_conduction_states_at_300_K_per_cm3": 1.7e+20, "conduction_bottom_at": "zone-boundary point k = (0, 0, 1.5)", "distance_to_the_next_conduction_band_eV": 0.09, "hole_mass_mₑ": 16, "hole_masses_by_direction_mₑ": {"in the ab plane": 17, "along c": 15}, "hole_density_of_states_mass_mₑ": 13, "effective_density_of_valence_states_at_300_K_per_cm3": 1.1e+21, "valence_top_at": "zone-boundary point k = (0, 0, 1.5)", "distance_to_the_next_valence_band_eV": 0.6}, "ground_state": {"method": "r²SCAN+rVV10", "program": "dft", "energy_above_hull_meV_per_atom": 45, "magnetic_order": "none"}, "notes_on_the_results": {"notes": ["The remaining notes are on the crystal's structure and ground state.", "Another structure of this formula, one built by analogy with a form of CsK₂BiCl₆, in space group C2/c, lies 40 meV per atom below the crystal."], "on_the_method": {"known_error": "We have no test on bands as narrow as its electrons' and holes', whose masses depend strongly on the functional, and whose real carriers often hop as small polarons."}}, "run_times": {"this_property": ["r²SCAN+rVV10 single point with band energies (10 atoms, 3×3×3 k-mesh, bands at 30 k-points): 9 s on 4 vCPUs (AMD EPYC).", "r²SCAN+rVV10 single point with band energies, 3 runs (10 atoms, 3×3×3 k-mesh): from 20 s (bands at 184 k-points) to 35 s (bands at 320 k-points) on 16 vCPUs (Intel Xeon), summing to 89 s.", "BoltzTraP2, band interpolation and Boltzmann transport (10 atoms, 4 bands, 190 irreducible k-points): 5 s on 4 vCPUs (Intel Xeon).", "Together these used 25 vCPU-minutes."]}}